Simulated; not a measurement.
{"material": "amorphous Y₀.₆La₀.₄O₁.₅ on 4H-SiC", "family": "amorphous insulators on GaN and silicon carbide", "design": {"channel": "4H-SiC", "host": "Y", "guest": "La", "share": 0.4, "nitrogen": 0}, "what": "one periodic stack of amorphous Y₀.₆La₀.₄O₁.₅ and 4H-SiC(0001), with two interfaces", "formula": "La14Y22C120H24O66Si120", "method": "Quenched from the melt with the learned potential PET-MAD, and partly relaxed in r²SCAN with the channel's inner planes held. The barriers use this stack's line-up, HSE06 edges for the channel, and dielectric-dependent PBE0 edges for the vibrating glass. The channel is two mirrored halves, whose backs are capped with hydrogen and face each other across a gap.", "check_against_measurements": {"summary": "Barriers for holes were compared with 18 photoemission values from three groups, mostly of simple oxides on GaN. A change of insulator within one group's values was 0.63 eV off, against 1.03 eV for predicting no change, but among the metal oxides alone it was hardly better than predicting no change. Barriers for electrons failed the same check (1.6 eV off, no better than no change), and oxynitrides, the interface's own dipole and the other properties are unchecked.", "properties": {"barrier for holes": {"bar": "missed, with an error in a change of 0.63 eV, where 0.5 was allowed and predicting no change gives 1.03", "least_change_taken_as_resolved": "0.65 eV"}}, "failed": {"barrier for electrons": "an error in a change of 1.63 eV, against a bar of 0.50 and 1.60 for predicting no change"}}, "known_limit": "Against 12 measured cases on GaN and SiC, ten of this method's conduction edges were within about 0.8 eV, as often high as low. MgO's was about 3 eV too low, and that of an oxide of Al and Ti 1.5 eV too high. So a change in the barrier for electrons between insulators was no better than predicting none.", "caveats": ["By our own rule, a cell is partly crystallised if its cations' strongest Bragg peak is over half a perfect crystal's. Glassy ones have 0.15 to 0.4 of it, and some lie between.", "The hybrid's gaps of these glasses can miss those of real films by about 2 eV either way. Silica's is 9.9 eV against a measured 8.9 (Afanas'ev and Stesmans, 2000), and MgO's barriers on GaN are 2.3 eV for holes and 0.1 for electrons, against a measured 1.2 and 2.8 (Supardan and colleagues, 2019)."], "quench_ps": 13.8, "partly_crystallised": false, "strongest_bragg_peak_of_the_cations": 0.401, "barriers_ev": {"electrons": -0.427, "holes": 2.625}, "r2scan_gap_at_one_k_point_ev": 2.035, "largest_force_left_ev_angstrom": 0.088, "structure_from_learned_potential": {"lattice_angstrom": [[9.228, 5.328, 0.0], [-9.228, 5.328, 0.0], [0.0, 0.0, 45.926]], "sites_fractional": [["Si", 0.0027, 0.5036, 0.5969], ["Si", 0.1673, 0.8366, 0.5969], ["Si", 0.001, 0.0045, 0.5961], ["Si", 0.1707, 0.343, 0.5966], ["Si", 0.3379, 0.6761, 0.5966], ["Si", 0.3368, 0.1732, 0.5979], ["Si", 0.5021, 0.5097, 0.5961], ["Si", 0.6713, 0.8373, 0.5977], ["Si", 0.5063, 0.0057, 0.5964], ["Si", 0.6654, 0.3368, 0.5986], ["Si", 0.8327, 0.6647, 0.5976], ["Si", 0.839, 0.1719, 0.5981], ["C", 0.168, 0.6714, 0.5831], ["C", 0.3357, 0.0044, 0.5841], ["C", 0.17, 0.1724, 0.5839], ["C", 0.3352, 0.5073, 0.5825], ["C", 0.5055, 0.8391, 0.583], ["C", 0.5011, 0.3384, 0.5837], ["C", 0.6713, 0.6717, 0.5831], ["C", 0.8357, 0.0047, 0.5831], ["C", 0.6715, 0.1731, 0.584], ["C", 0.8336, 0.5003, 0.5837], ["C", 0.9999, 0.835, 0.5838], ["C", 0.0024, 0.3374, 0.5831], ["Si", 0.1667, 0.6674, 0.542], ["Si", 0.3336, 0.0008, 0.5423], ["Si", 0.1675, 0.1679, 0.5422], ["Si", 0.3334, 0.5012, 0.5418], ["Si", 0.5011, 0.8342, 0.542], ["Si", 0.5002, 0.3339, 0.5423], ["Si", 0.6677, 0.6677, 0.5421], ["Si", 0.8334, 0.0008, 0.5421], ["Si", 0.6679, 0.1681, 0.5425], ["Si", 0.8329, 0.4996, 0.5423], ["Si", 0.9995, 0.8331, 0.5422], ["Si", 0.0, 0.3337, 0.5421], ["C", 0.1667, 0.5, 0.5283], ["C", 0.3333, 0.8333, 0.5283], ["C", 0.1667, 1.0, 0.5283], ["C", 0.3333, 0.3333, 0.5283], ["C", 0.5, 0.6667, 0.5283], ["C", 0.5, 0.1667, 0.5283], ["C", 0.6667, 0.5, 0.5283], ["C", 0.8333, 0.8333, 0.5283], ["C", 0.6667, 1.0, 0.5283], ["C", 0.8333, 0.3333, 0.5283], ["C", 0.0, 0.6667, 0.5283], ["C", 0.0, 0.1667, 0.5283], ["Si", 0.1667, 0.5, 0.4871], ["Si", 0.3333, 0.8333, 0.4871], ["Si", 0.1667, 1.0, 0.4871], ["Si", 0.3333, 0.3333, 0.4871], ["Si", 0.5, 0.6667, 0.4871], ["Si", 0.5, 0.1667, 0.4871], ["Si", 0.6667, 0.5, 0.4871], ["Si", 0.8333, 0.8333, 0.4871], ["Si", 0.6667, 1.0, 0.4871], ["Si", 0.8333, 0.3333, 0.4871], ["Si", 0.0, 0.6667, 0.4871], ["Si", 0.0, 0.1667, 0.4871], ["C", 0.1667, 0.6667, 0.4733], ["C", 0.3333, 0.0, 0.4733], ["C", 0.1667, 0.1667, 0.4733], ["C", 0.3333, 0.5, 0.4733], ["C", 0.5, 0.8333, 0.4733], ["C", 0.5, 0.3333, 0.4733], ["C", 0.6667, 0.6667, 0.4733], ["C", 0.8333, 0.0, 0.4733], ["C", 0.6667, 0.1667, 0.4733], ["C", 0.8333, 0.5, 0.4733], ["C", 0.0, 0.8333, 0.4733], ["C", 0.0, 0.3333, 0.4733], ["Si", 0.1667, 0.6667, 0.4322], ["Si", 0.3333, 0.0, 0.4322], ["Si", 0.1667, 0.1667, 0.4322], ["Si", 0.3333, 0.5, 0.4322], ["Si", 0.5, 0.8333, 0.4322], ["Si", 0.5, 0.3333, 0.4322], ["Si", 0.6667, 0.6667, 0.4322], ["Si", 0.8333, 0.0, 0.4322], ["Si", 0.6667, 0.1667, 0.4322], ["Si", 0.8333, 0.5, 0.4322], ["Si", 0.0, 0.8333, 0.4322], ["Si", 0.0, 0.3333, 0.4322], ["C", 1.0, 0.5, 0.4186], ["C", 0.1667, 0.8333, 0.4186], ["C", 0.0, 0.0, 0.4186], ["C", 0.1667, 0.3333, 0.4186], ["C", 0.3333, 0.6667, 0.4186], ["C", 0.3333, 0.1667, 0.4186], ["C", 0.5, 0.5, 0.4186], ["C", 0.6667, 0.8333, 0.4186], ["C", 0.5, 1.0, 0.4186], ["C", 0.6667, 0.3333, 0.4186], ["C", 0.8333, 0.6667, 0.4186], ["C", 0.8333, 0.1667, 0.4186], ["Si", 1.0, 0.5, 0.3774], ["Si", 0.1667, 0.8333, 0.3774], ["Si", 0.0, 0.0, 0.3774], ["Si", 0.1667, 0.3333, 0.3774], ["Si", 0.3333, 0.6667, 0.3774], ["Si", 0.3333, 0.1667, 0.3774], ["Si", 0.5, 0.5, 0.3774], ["Si", 0.6667, 0.8333, 0.3774], ["Si", 0.5, 1.0, 0.3774], ["Si", 0.6667, 0.3333, 0.3774], ["Si", 0.8333, 0.6667, 0.3774], ["Si", 0.8333, 0.1667, 0.3774], ["C", 0.1667, 0.6667, 0.3637], ["C", 0.3333, 0.0, 0.3637], ["C", 0.1667, 0.1667, 0.3637], ["C", 0.3333, 0.5, 0.3637], ["C", 0.5, 0.8333, 0.3637], ["C", 0.5, 0.3333, 0.3637], ["C", 0.6667, 0.6667, 0.3637], ["C", 0.8333, 0.0, 0.3637], ["C", 0.6667, 0.1667, 0.3637], ["C", 0.8333, 0.5, 0.3637], ["C", 0.0, 0.8333, 0.3637], ["C", 0.0, 0.3333, 0.3637], ["H", 0.1667, 0.6667, 0.3404], ["H", 0.3333, 0.0, 0.3404], ["H", 0.1667, 0.1667, 0.3404], ["H", 0.3333, 0.5, 0.3404], ["H", 0.5, 0.8333, 0.3404], ["H", 0.5, 0.3333, 0.3404], ["H", 0.6667, 0.6667, 0.3404], ["H", 0.8333, 0.0, 0.3404], ["H", 0.6667, 0.1667, 0.3404], ["H", 0.8333, 0.5, 0.3404], ["H", 0.0, 0.8333, 0.3404], ["H", 0.0, 0.3333, 0.3404], ["Si", 0.0008, 0.4961, 0.0007], ["Si", 0.1608, 0.8288, 0.0001], ["Si", 0.0006, 0.9971, 0.9996], ["Si", 0.169, 0.3305, 0.0001], ["Si", 0.3284, 0.6716, 0.0006], ["Si", 0.3364, 0.1633, 0.9991], ["Si", 0.4972, 0.5009, 0.9987], ["Si", 0.6603, 0.8295, 0.9994], ["Si", 0.5023, 0.0006, 0.0011], ["Si", 0.669, 0.3339, 0.9987], ["Si", 0.8313, 0.6677, 0.9996], ["Si", 0.836, 0.1654, 0.9996], ["C", 0.1618, 0.6649, 0.0147], ["C", 0.3319, 0.9964, 0.0134], ["C", 0.1688, 0.1641, 0.0132], ["C", 0.3319, 0.5018, 0.0128], ["C", 0.4989, 0.8332, 0.0143], ["C", 0.5009, 0.334, 0.0122], ["C", 0.6637, 0.665, 0.0132], ["C", 0.8317, 0.9966, 0.0126], ["C", 0.6699, 0.1686, 0.0135], ["C", 0.8336, 0.5002, 0.0128], ["C", 0.9974, 0.8318, 0.014], ["C", 0.0018, 0.3301, 0.0138], ["Si", 0.1657, 0.6665, 0.0552], ["Si", 0.3328, 0.9994, 0.0547], ["Si", 0.1671, 0.166, 0.0546], ["Si", 0.3332, 0.5004, 0.0545], ["Si", 0.5, 0.8333, 0.0551], ["Si", 0.5003, 0.3336, 0.0542], ["Si", 0.666, 0.6663, 0.0545], ["Si", 0.8329, 0.9992, 0.0544], ["Si", 0.6676, 0.1675, 0.0547], ["Si", 0.8332, 0.5001, 0.0544], ["Si", 0.9995, 0.8331, 0.0549], ["Si", 0.0004, 0.3326, 0.0549], ["C", 0.1667, 0.5, 0.0684], ["C", 0.3333, 0.8333, 0.0684], ["C", 0.1667, 1.0, 0.0684], ["C", 0.3333, 0.3333, 0.0684], ["C", 0.5, 0.6667, 0.0684], ["C", 0.5, 0.1667, 0.0684], ["C", 0.6667, 0.5, 0.0684], ["C", 0.8333, 0.8333, 0.0684], ["C", 0.6667, 1.0, 0.0684], ["C", 0.8333, 0.3333, 0.0684], ["C", 0.0, 0.6667, 0.0684], ["C", 0.0, 0.1667, 0.0684], ["Si", 0.1667, 0.5, 0.1096], ["Si", 0.3333, 0.8333, 0.1096], ["Si", 0.1667, 1.0, 0.1096], ["Si", 0.3333, 0.3333, 0.1096], ["Si", 0.5, 0.6667, 0.1096], ["Si", 0.5, 0.1667, 0.1096], ["Si", 0.6667, 0.5, 0.1096], ["Si", 0.8333, 0.8333, 0.1096], ["Si", 0.6667, 1.0, 0.1096], ["Si", 0.8333, 0.3333, 0.1096], ["Si", 0.0, 0.6667, 0.1096], ["Si", 0.0, 0.1667, 0.1096], ["C", 0.1667, 0.6667, 0.1234], ["C", 0.3333, 0.0, 0.1234], ["C", 0.1667, 0.1667, 0.1234], ["C", 0.3333, 0.5, 0.1234], ["C", 0.5, 0.8333, 0.1234], ["C", 0.5, 0.3333, 0.1234], ["C", 0.6667, 0.6667, 0.1234], ["C", 0.8333, 0.0, 0.1234], ["C", 0.6667, 0.1667, 0.1234], ["C", 0.8333, 0.5, 0.1234], ["C", 0.0, 0.8333, 0.1234], ["C", 0.0, 0.3333, 0.1234], ["Si", 0.1667, 0.6667, 0.1645], ["Si", 0.3333, 0.0, 0.1645], ["Si", 0.1667, 0.1667, 0.1645], ["Si", 0.3333, 0.5, 0.1645], ["Si", 0.5, 0.8333, 0.1645], ["Si", 0.5, 0.3333, 0.1645], ["Si", 0.6667, 0.6667, 0.1645], ["Si", 0.8333, 0.0, 0.1645], ["Si", 0.6667, 0.1667, 0.1645], ["Si", 0.8333, 0.5, 0.1645], ["Si", 0.0, 0.8333, 0.1645], ["Si", 0.0, 0.3333, 0.1645], ["C", 1.0, 0.5, 0.1781], ["C", 0.1667, 0.8333, 0.1781], ["C", 0.0, 0.0, 0.1781], ["C", 0.1667, 0.3333, 0.1781], ["C", 0.3333, 0.6667, 0.1781], ["C", 0.3333, 0.1667, 0.1781], ["C", 0.5, 0.5, 0.1781], ["C", 0.6667, 0.8333, 0.1781], ["C", 0.5, 1.0, 0.1781], ["C", 0.6667, 0.3333, 0.1781], ["C", 0.8333, 0.6667, 0.1781], ["C", 0.8333, 0.1667, 0.1781], ["Si", 1.0, 0.5, 0.2193], ["Si", 0.1667, 0.8333, 0.2193], ["Si", 0.0, 0.0, 0.2193], ["Si", 0.1667, 0.3333, 0.2193], ["Si", 0.3333, 0.6667, 0.2193], ["Si", 0.3333, 0.1667, 0.2193], ["Si", 0.5, 0.5, 0.2193], ["Si", 0.6667, 0.8333, 0.2193], ["Si", 0.5, 1.0, 0.2193], ["Si", 0.6667, 0.3333, 0.2193], ["Si", 0.8333, 0.6667, 0.2193], ["Si", 0.8333, 0.1667, 0.2193], ["C", 0.1667, 0.6667, 0.233], ["C", 0.3333, 0.0, 0.233], ["C", 0.1667, 0.1667, 0.233], ["C", 0.3333, 0.5, 0.233], ["C", 0.5, 0.8333, 0.233], ["C", 0.5, 0.3333, 0.233], ["C", 0.6667, 0.6667, 0.233], ["C", 0.8333, 0.0, 0.233], ["C", 0.6667, 0.1667, 0.233], ["C", 0.8333, 0.5, 0.233], ["C", 0.0, 0.8333, 0.233], ["C", 0.0, 0.3333, 0.233], ["H", 0.1667, 0.6667, 0.2563], ["H", 0.3333, 0.0, 0.2563], ["H", 0.1667, 0.1667, 0.2563], ["H", 0.3333, 0.5, 0.2563], ["H", 0.5, 0.8333, 0.2563], ["H", 0.5, 0.3333, 0.2563], ["H", 0.6667, 0.6667, 0.2563], ["H", 0.8333, 0.0, 0.2563], ["H", 0.6667, 0.1667, 0.2563], ["H", 0.8333, 0.5, 0.2563], ["H", 0.0, 0.8333, 0.2563], ["H", 0.0, 0.3333, 0.2563], ["O", 0.8364, 0.6536, 0.6336], ["O", 0.679, 0.0927, 0.7416], ["O", 0.337, 0.6881, 0.6317], ["Y", 0.5451, 0.8498, 0.8632], ["Y", 0.6742, 0.1604, 0.9351], ["O", 0.9202, 0.292, 0.7824], ["O", 0.3443, 0.178, 0.6346], ["O", 0.8505, 0.3409, 0.9076], ["O", 0.124, 0.8193, 0.8996], ["O", 0.7422, 0.634, 0.7834], ["O", 0.2877, 0.4691, 0.7842], ["O", 0.1375, 0.0524, 0.78], ["O", 0.5291, 0.6472, 0.8367], ["La", 0.8386, 0.4722, 0.7963], ["O", 0.6506, 0.4525, 0.6945], ["O", 0.1727, 0.3197, 0.964], ["O", 0.4948, 0.4213, 0.7489], ["O", 0.2133, 0.5086, 0.9097], ["Y", 0.713, 0.6473, 0.8621], ["Y", 0.984, 0.8304, 0.6606], ["O", 0.4798, 0.9454, 0.6893], ["Y", 0.6817, 0.9975, 0.6614], ["Y", 0.8388, 0.4675, 0.6652], ["O", 0.8475, 0.1697, 0.634], ["O", 0.2519, 0.652, 0.7352], ["La", 0.3315, 0.9208, 0.9301], ["O", 0.5114, 0.5744, 0.8963], ["O", 0.0758, 0.7159, 0.7853], ["Y", 0.8594, 0.3164, 0.8608], ["Y", 0.9092, 0.2332, 0.7274], ["Y", 0.183, 0.1605, 0.9352], ["La", 0.2674, 0.6648, 0.7979], ["La", 0.5606, 0.4115, 0.9249], ["La", 0.3427, 0.0411, 0.7904], ["O", 0.2866, 0.9765, 0.8392], ["O", 0.3061, 0.7096, 0.8484], ["O", 0.2877, 0.3887, 0.6882], ["O", 0.303, 0.2764, 0.828], ["O", 0.642, 0.4222, 0.8436], ["O", 0.8439, 0.1691, 0.9636], ["O", 0.6731, 0.0903, 0.847], ["Y", 0.1009, 0.2393, 0.7939], ["O", 0.6444, 0.8187, 0.9636], ["O", 0.5128, 0.0095, 0.9657], ["La", 0.5007, 0.4623, 0.8015], ["O", 0.5143, 0.0136, 0.6322], ["O", 0.3183, 0.2669, 0.8961], ["O", 0.8924, 0.0191, 0.8074], ["Y", 0.0699, 0.1806, 0.6637], ["O", 0.1652, 0.843, 0.6335], ["La", 0.7069, 0.0742, 0.7944], ["Y", 0.704, 0.6235, 0.7346], ["O", 0.5016, 0.5259, 0.631], ["O", 0.0355, 0.2794, 0.8484], ["O", 0.5003, 0.8614, 0.9091], ["Y", 0.0439, 0.6611, 0.7332], ["O", 0.343, 0.1579, 0.9632], ["Y", 0.4691, 0.3817, 0.6621], ["O", 0.9379, 0.8012, 0.8399], ["O", 0.007, 0.5044, 0.6326], ["O", 0.831, 0.4811, 0.7442], ["Y", 0.1329, 0.0482, 0.7307], ["O", 0.5877, 0.2451, 0.7867], ["O", 0.5069, 0.16, 0.908], ["O", 0.8813, 0.0722, 0.6929], ["O", 0.9716, 0.5266, 0.8407], ["O", 0.1464, 0.8193, 0.9645], ["O", 0.5467, 0.6992, 0.7294], ["Y", 0.1198, 0.7601, 0.8543], ["O", 0.8287, 0.6752, 0.9639], ["O", 0.1139, 0.2449, 0.7423], ["O", 0.32, 0.6935, 0.9658], ["La", 0.9683, 0.6272, 0.9313], ["O", 0.0028, 0.0064, 0.632], ["Y", 0.478, 0.8622, 0.7324], ["La", 0.1962, 0.5495, 0.6659], ["O", 0.9496, 0.8176, 0.7379], ["O", 0.0051, 0.4853, 0.9651], ["La", 0.8148, 0.8616, 0.9301], ["La", 0.9753, 0.0404, 0.859], ["Y", 0.327, 0.4764, 0.7343], ["O", 0.4898, 0.5063, 0.9626], ["O", 0.1724, 0.3552, 0.6323], ["La", 0.2935, 0.4585, 0.8664], ["O", 0.4522, 0.8865, 0.782], ["O", 0.9878, 0.1184, 0.9102], ["O", 0.6738, 0.3333, 0.9625], ["O", 0.3439, 0.0565, 0.7383], ["La", 0.438, 0.1975, 0.8608], ["Y", 0.9415, 0.843, 0.7918], ["Y", 0.3434, 0.9944, 0.6605], ["O", 0.16, 0.0321, 0.6832], ["La", 0.582, 0.2614, 0.7342], ["O", 0.6561, 0.3417, 0.6346], ["Y", 0.027, 0.3413, 0.933], ["Y", 0.4285, 0.6487, 0.9329], ["O", 0.9644, 0.3875, 0.6928], ["O", 0.0174, 0.6773, 0.6865], ["O", 0.6779, 0.8436, 0.6331], ["O", 0.0052, 0.9939, 0.9637], ["O", 0.757, 0.8692, 0.8775], ["O", 0.7813, 0.6208, 0.9058]]}, "structure_after_r2scan": {"lattice_angstrom": [[9.228, 5.328, 0.0], [-9.228, 5.328, 0.0], [0.0, 0.0, 45.926]], "sites_fractional": [["Si", 0.0017, 0.5008, 0.5966], ["Si", 0.165, 0.8335, 0.5966], ["Si", 0.9989, 0.0019, 0.596], ["Si", 0.1681, 0.3388, 0.5964], ["Si", 0.336, 0.6736, 0.5967], ["Si", 0.3344, 0.1696, 0.5977], ["Si", 0.4999, 0.5073, 0.5962], ["Si", 0.6698, 0.8348, 0.5975], ["Si", 0.5046, 0.003, 0.5962], ["Si", 0.6634, 0.3339, 0.5981], ["Si", 0.8303, 0.6614, 0.5973], ["Si", 0.836, 0.1703, 0.5978], ["C", 0.1666, 0.6691, 0.5831], ["C", 0.3341, 0.0018, 0.5841], ["C", 0.1681, 0.1694, 0.5838], ["C", 0.3332, 0.5048, 0.5828], ["C", 0.5036, 0.8364, 0.583], ["C", 0.499, 0.3363, 0.5838], ["C", 0.6691, 0.669, 0.5831], ["C", 0.834, 0.0029, 0.5831], ["C", 0.6689, 0.1707, 0.5836], ["C", 0.8326, 0.4979, 0.5836], ["C", 0.9979, 0.8327, 0.5837], ["C", 0.0008, 0.335, 0.583], ["Si", 0.1665, 0.6669, 0.542], ["Si", 0.3334, 0.0003, 0.5423], ["Si", 0.1672, 0.1674, 0.5422], ["Si", 0.3331, 0.5009, 0.5419], ["Si", 0.5009, 0.8337, 0.542], ["Si", 0.4997, 0.3336, 0.5423], ["Si", 0.6674, 0.6673, 0.5421], ["Si", 0.8331, 0.0005, 0.5421], ["Si", 0.6675, 0.1677, 0.5423], ["Si", 0.8328, 0.4991, 0.5422], ["Si", 0.9991, 0.8326, 0.5421], ["Si", 0.9998, 0.3333, 0.542], ["C", 0.1667, 0.5, 0.5283], ["C", 0.3333, 0.8333, 0.5283], ["C", 0.1667, 1.0, 0.5283], ["C", 0.3333, 0.3333, 0.5283], ["C", 0.5, 0.6667, 0.5283], ["C", 0.5, 0.1667, 0.5283], ["C", 0.6667, 0.5, 0.5283], ["C", 0.8333, 0.8333, 0.5283], ["C", 0.6667, 1.0, 0.5283], ["C", 0.8333, 0.3333, 0.5283], ["C", 0.0, 0.6667, 0.5283], ["C", 0.0, 0.1667, 0.5283], ["Si", 0.1667, 0.5, 0.4871], ["Si", 0.3333, 0.8333, 0.4871], ["Si", 0.1667, 1.0, 0.4871], ["Si", 0.3333, 0.3333, 0.4871], ["Si", 0.5, 0.6667, 0.4871], ["Si", 0.5, 0.1667, 0.4871], ["Si", 0.6667, 0.5, 0.4871], ["Si", 0.8333, 0.8333, 0.4871], ["Si", 0.6667, 1.0, 0.4871], ["Si", 0.8333, 0.3333, 0.4871], ["Si", 0.0, 0.6667, 0.4871], ["Si", 0.0, 0.1667, 0.4871], ["C", 0.1667, 0.6667, 0.4733], ["C", 0.3333, 0.0, 0.4733], ["C", 0.1667, 0.1667, 0.4733], ["C", 0.3333, 0.5, 0.4733], ["C", 0.5, 0.8333, 0.4733], ["C", 0.5, 0.3333, 0.4733], ["C", 0.6667, 0.6667, 0.4733], ["C", 0.8333, 0.0, 0.4733], ["C", 0.6667, 0.1667, 0.4733], ["C", 0.8333, 0.5, 0.4733], ["C", 0.0, 0.8333, 0.4733], ["C", 0.0, 0.3333, 0.4733], ["Si", 0.1667, 0.6667, 0.4322], ["Si", 0.3333, 0.0, 0.4322], ["Si", 0.1667, 0.1667, 0.4322], ["Si", 0.3333, 0.5, 0.4322], ["Si", 0.5, 0.8333, 0.4322], ["Si", 0.5, 0.3333, 0.4322], ["Si", 0.6667, 0.6667, 0.4322], ["Si", 0.8333, 0.0, 0.4322], ["Si", 0.6667, 0.1667, 0.4322], ["Si", 0.8333, 0.5, 0.4322], ["Si", 0.0, 0.8333, 0.4322], ["Si", 0.0, 0.3333, 0.4322], ["C", 1.0, 0.5, 0.4186], ["C", 0.1667, 0.8333, 0.4186], ["C", 0.0, 0.0, 0.4186], ["C", 0.1667, 0.3333, 0.4186], ["C", 0.3333, 0.6667, 0.4186], ["C", 0.3333, 0.1667, 0.4186], ["C", 0.5, 0.5, 0.4186], ["C", 0.6667, 0.8333, 0.4186], ["C", 0.5, 1.0, 0.4186], ["C", 0.6667, 0.3333, 0.4186], ["C", 0.8333, 0.6667, 0.4186], ["C", 0.8333, 0.1667, 0.4186], ["Si", 1.0, 0.5, 0.3774], ["Si", 0.1667, 0.8333, 0.3774], ["Si", 0.0, 0.0, 0.3774], ["Si", 0.1667, 0.3333, 0.3774], ["Si", 0.3333, 0.6667, 0.3774], ["Si", 0.3333, 0.1667, 0.3774], ["Si", 0.5, 0.5, 0.3774], ["Si", 0.6667, 0.8333, 0.3774], ["Si", 0.5, 1.0, 0.3774], ["Si", 0.6667, 0.3333, 0.3774], ["Si", 0.8333, 0.6667, 0.3774], ["Si", 0.8333, 0.1667, 0.3774], ["C", 0.1667, 0.6667, 0.3637], ["C", 0.3333, 0.0, 0.3637], ["C", 0.1667, 0.1667, 0.3637], ["C", 0.3333, 0.5, 0.3637], ["C", 0.5, 0.8333, 0.3637], ["C", 0.5, 0.3333, 0.3637], ["C", 0.6667, 0.6667, 0.3637], ["C", 0.8333, 0.0, 0.3637], ["C", 0.6667, 0.1667, 0.3637], ["C", 0.8333, 0.5, 0.3637], ["C", 0.0, 0.8333, 0.3637], ["C", 0.0, 0.3333, 0.3637], ["H", 0.1667, 0.6667, 0.3404], ["H", 0.3333, 0.0, 0.3404], ["H", 0.1667, 0.1667, 0.3404], ["H", 0.3333, 0.5, 0.3404], ["H", 0.5, 0.8333, 0.3404], ["H", 0.5, 0.3333, 0.3404], ["H", 0.6667, 0.6667, 0.3404], ["H", 0.8333, 0.0, 0.3404], ["H", 0.6667, 0.1667, 0.3404], ["H", 0.8333, 0.5, 0.3404], ["H", 0.0, 0.8333, 0.3404], ["H", 0.0, 0.3333, 0.3404], ["Si", 0.0012, 0.4944, 0.0005], ["Si", 0.1602, 0.8279, 1.0], ["Si", 0.9981, 0.9948, 1.0], ["Si", 0.169, 0.3284, 0.9998], ["Si", 0.3284, 0.6701, 0.0002], ["Si", 0.3363, 0.1628, 0.9991], ["Si", 0.4977, 0.4994, 0.9988], ["Si", 0.6596, 0.8283, 0.9997], ["Si", 0.5006, 0.9985, 0.0011], ["Si", 0.6687, 0.3329, 0.9988], ["Si", 0.8308, 0.6673, 0.9997], ["Si", 0.835, 0.1631, 1.0], ["C", 0.1621, 0.6638, 0.0143], ["C", 0.3313, 0.9957, 0.0133], ["C", 0.1679, 0.1624, 0.0131], ["C", 0.3318, 0.5004, 0.0125], ["C", 0.4979, 0.8317, 0.0143], ["C", 0.5008, 0.3329, 0.0123], ["C", 0.6634, 0.6639, 0.0133], ["C", 0.8305, 0.9951, 0.013], ["C", 0.6687, 0.167, 0.0133], ["C", 0.834, 0.4995, 0.0125], ["C", 0.9972, 0.8308, 0.0141], ["C", 0.0017, 0.3286, 0.0137], ["Si", 0.1657, 0.6662, 0.055], ["Si", 0.3325, 0.999, 0.0546], ["Si", 0.1669, 0.1656, 0.0545], ["Si", 0.333, 0.5002, 0.0543], ["Si", 0.4997, 0.8329, 0.055], ["Si", 0.5003, 0.3334, 0.0542], ["Si", 0.6659, 0.6661, 0.0545], ["Si", 0.8326, 0.9988, 0.0545], ["Si", 0.6673, 0.1671, 0.0546], ["Si", 0.8334, 0.5, 0.0543], ["Si", 0.9994, 0.8328, 0.0549], ["Si", 0.0005, 0.3324, 0.0548], ["C", 0.1667, 0.5, 0.0684], ["C", 0.3333, 0.8333, 0.0684], ["C", 0.1667, 1.0, 0.0684], ["C", 0.3333, 0.3333, 0.0684], ["C", 0.5, 0.6667, 0.0684], ["C", 0.5, 0.1667, 0.0684], ["C", 0.6667, 0.5, 0.0684], ["C", 0.8333, 0.8333, 0.0684], ["C", 0.6667, 1.0, 0.0684], ["C", 0.8333, 0.3333, 0.0684], ["C", 0.0, 0.6667, 0.0684], ["C", 0.0, 0.1667, 0.0684], ["Si", 0.1667, 0.5, 0.1096], ["Si", 0.3333, 0.8333, 0.1096], ["Si", 0.1667, 1.0, 0.1096], ["Si", 0.3333, 0.3333, 0.1096], ["Si", 0.5, 0.6667, 0.1096], ["Si", 0.5, 0.1667, 0.1096], ["Si", 0.6667, 0.5, 0.1096], ["Si", 0.8333, 0.8333, 0.1096], ["Si", 0.6667, 1.0, 0.1096], ["Si", 0.8333, 0.3333, 0.1096], ["Si", 0.0, 0.6667, 0.1096], ["Si", 0.0, 0.1667, 0.1096], ["C", 0.1667, 0.6667, 0.1234], ["C", 0.3333, 0.0, 0.1234], ["C", 0.1667, 0.1667, 0.1234], ["C", 0.3333, 0.5, 0.1234], ["C", 0.5, 0.8333, 0.1234], ["C", 0.5, 0.3333, 0.1234], ["C", 0.6667, 0.6667, 0.1234], ["C", 0.8333, 0.0, 0.1234], ["C", 0.6667, 0.1667, 0.1234], ["C", 0.8333, 0.5, 0.1234], ["C", 0.0, 0.8333, 0.1234], ["C", 0.0, 0.3333, 0.1234], ["Si", 0.1667, 0.6667, 0.1645], ["Si", 0.3333, 0.0, 0.1645], ["Si", 0.1667, 0.1667, 0.1645], ["Si", 0.3333, 0.5, 0.1645], ["Si", 0.5, 0.8333, 0.1645], ["Si", 0.5, 0.3333, 0.1645], ["Si", 0.6667, 0.6667, 0.1645], ["Si", 0.8333, 0.0, 0.1645], ["Si", 0.6667, 0.1667, 0.1645], ["Si", 0.8333, 0.5, 0.1645], ["Si", 0.0, 0.8333, 0.1645], ["Si", 0.0, 0.3333, 0.1645], ["C", 1.0, 0.5, 0.1781], ["C", 0.1667, 0.8333, 0.1781], ["C", 0.0, 0.0, 0.1781], ["C", 0.1667, 0.3333, 0.1781], ["C", 0.3333, 0.6667, 0.1781], ["C", 0.3333, 0.1667, 0.1781], ["C", 0.5, 0.5, 0.1781], ["C", 0.6667, 0.8333, 0.1781], ["C", 0.5, 1.0, 0.1781], ["C", 0.6667, 0.3333, 0.1781], ["C", 0.8333, 0.6667, 0.1781], ["C", 0.8333, 0.1667, 0.1781], ["Si", 1.0, 0.5, 0.2193], ["Si", 0.1667, 0.8333, 0.2193], ["Si", 0.0, 0.0, 0.2193], ["Si", 0.1667, 0.3333, 0.2193], ["Si", 0.3333, 0.6667, 0.2193], ["Si", 0.3333, 0.1667, 0.2193], ["Si", 0.5, 0.5, 0.2193], ["Si", 0.6667, 0.8333, 0.2193], ["Si", 0.5, 1.0, 0.2193], ["Si", 0.6667, 0.3333, 0.2193], ["Si", 0.8333, 0.6667, 0.2193], ["Si", 0.8333, 0.1667, 0.2193], ["C", 0.1667, 0.6667, 0.233], ["C", 0.3333, 0.0, 0.233], ["C", 0.1667, 0.1667, 0.233], ["C", 0.3333, 0.5, 0.233], ["C", 0.5, 0.8333, 0.233], ["C", 0.5, 0.3333, 0.233], ["C", 0.6667, 0.6667, 0.233], ["C", 0.8333, 0.0, 0.233], ["C", 0.6667, 0.1667, 0.233], ["C", 0.8333, 0.5, 0.233], ["C", 0.0, 0.8333, 0.233], ["C", 0.0, 0.3333, 0.233], ["H", 0.1667, 0.6667, 0.2563], ["H", 0.3333, 0.0, 0.2563], ["H", 0.1667, 0.1667, 0.2563], ["H", 0.3333, 0.5, 0.2563], ["H", 0.5, 0.8333, 0.2563], ["H", 0.5, 0.3333, 0.2563], ["H", 0.6667, 0.6667, 0.2563], ["H", 0.8333, 0.0, 0.2563], ["H", 0.6667, 0.1667, 0.2563], ["H", 0.8333, 0.5, 0.2563], ["H", 0.0, 0.8333, 0.2563], ["H", 0.0, 0.3333, 0.2563], ["O", 0.8316, 0.6461, 0.6332], ["O", 0.6759, 0.0689, 0.7414], ["O", 0.3344, 0.6861, 0.6321], ["Y", 0.537, 0.8261, 0.8623], ["Y", 0.6725, 0.1557, 0.9361], ["O", 0.9112, 0.2658, 0.7825], ["O", 0.3386, 0.1709, 0.6345], ["O", 0.8485, 0.322, 0.9069], ["O", 0.1176, 0.7971, 0.8998], ["O", 0.7296, 0.6079, 0.7834], ["O", 0.275, 0.4435, 0.7842], ["O", 0.1261, 0.0231, 0.7799], ["O", 0.5211, 0.6237, 0.8366], ["La", 0.8254, 0.443, 0.7966], ["O", 0.6451, 0.4314, 0.6943], ["O", 0.1747, 0.3148, 0.9636], ["O", 0.4839, 0.3948, 0.7484], ["O", 0.2075, 0.4899, 0.9087], ["Y", 0.7045, 0.6235, 0.8621], ["Y", 0.9778, 0.8223, 0.6597], ["O", 0.4827, 0.9474, 0.69], ["Y", 0.6825, 0.9959, 0.6606], ["Y", 0.8368, 0.4587, 0.6642], ["O", 0.8393, 0.1706, 0.6336], ["O", 0.2442, 0.6299, 0.7336], ["La", 0.3294, 0.8989, 0.9305], ["O", 0.5009, 0.5524, 0.8959], ["O", 0.06, 0.6808, 0.7844], ["Y", 0.8596, 0.2834, 0.861], ["Y", 0.9061, 0.2163, 0.7277], ["Y", 0.1748, 0.1424, 0.9356], ["La", 0.2557, 0.6407, 0.7968], ["La", 0.546, 0.3896, 0.9253], ["La", 0.3346, 0.021, 0.791], ["O", 0.2762, 0.9446, 0.8397], ["O", 0.295, 0.6779, 0.8474], ["O", 0.2841, 0.3745, 0.6878], ["O", 0.2972, 0.2395, 0.8254], ["O", 0.6238, 0.3998, 0.8424], ["O", 0.8427, 0.1643, 0.964], ["O", 0.6606, 0.0702, 0.846], ["Y", 0.0921, 0.2108, 0.7942], ["O", 0.6426, 0.8178, 0.9637], ["O", 0.5086, 0.0047, 0.9656], ["La", 0.4911, 0.4405, 0.8013], ["O", 0.5125, 0.0089, 0.632], ["O", 0.3053, 0.2409, 0.8949], ["O", 0.8838, 0.9898, 0.8074], ["Y", 0.0813, 0.1717, 0.6642], ["O", 0.1602, 0.8374, 0.6331], ["La", 0.6989, 0.047, 0.7937], ["Y", 0.6939, 0.597, 0.7344], ["O", 0.4987, 0.5224, 0.6313], ["O", 0.0353, 0.2482, 0.8467], ["O", 0.4908, 0.8339, 0.9078], ["Y", 0.0271, 0.6232, 0.7313], ["O", 0.3445, 0.1601, 0.9631], ["Y", 0.4715, 0.3737, 0.6609], ["O", 0.931, 0.7708, 0.8398], ["O", 0.0069, 0.4995, 0.6325], ["O", 0.8121, 0.4518, 0.7449], ["Y", 0.1231, 0.0192, 0.7311], ["O", 0.5798, 0.2178, 0.7865], ["O", 0.502, 0.1423, 0.908], ["O", 0.8845, 0.0688, 0.6916], ["O", 0.9599, 0.4926, 0.8412], ["O", 0.1451, 0.8183, 0.9643], ["O", 0.5364, 0.6753, 0.7295], ["Y", 0.1107, 0.7282, 0.8552], ["O", 0.8271, 0.6764, 0.964], ["O", 0.106, 0.2186, 0.7422], ["O", 0.3205, 0.6897, 0.9651], ["La", 0.9561, 0.6151, 0.9324], ["O", 0.0005, 0.002, 0.6319], ["Y", 0.4695, 0.8414, 0.7317], ["La", 0.1965, 0.5372, 0.665], ["O", 0.9375, 0.7904, 0.7385], ["O", 0.0062, 0.4799, 0.9648], ["La", 0.8056, 0.8532, 0.9304], ["La", 0.9787, 0.0117, 0.859], ["Y", 0.3185, 0.4527, 0.7341], ["O", 0.4914, 0.5018, 0.9626], ["O", 0.1691, 0.3461, 0.6323], ["La", 0.2877, 0.4361, 0.866], ["O", 0.4442, 0.8624, 0.7814], ["O", 0.98, 0.1, 0.9096], ["O", 0.675, 0.3319, 0.9623], ["O", 0.3343, 0.0297, 0.739], ["La", 0.4338, 0.1711, 0.8601], ["Y", 0.9311, 0.8128, 0.7913], ["Y", 0.3403, 0.9839, 0.66], ["O", 0.1587, 0.0195, 0.6835], ["La", 0.5735, 0.2344, 0.7336], ["O", 0.6523, 0.3371, 0.6342], ["Y", 0.0237, 0.3301, 0.9336], ["Y", 0.4178, 0.6263, 0.9328], ["O", 0.9623, 0.3917, 0.6969], ["O", 0.0028, 0.6676, 0.6864], ["O", 0.6779, 0.8401, 0.633], ["O", 0.9971, 0.989, 0.964], ["O", 0.7519, 0.8494, 0.8764], ["O", 0.7676, 0.5912, 0.9054]]}, "definitions": "The barrier for holes is the channel's valence edge less the insulator's, and that for electrons is the insulator's conduction edge less the channel's. By our own rule, the glass's valence edge passes over one filled level for every 20 anions, which in oxides usually puts it 0.2 to 0.7 eV under the highest, and with nitrogen can put it further. Its conduction edge passes over up to as many empty levels that are spread over fewer than ten atoms.", "run_times": ["r²SCAN and HSE06 on the channel's crystal (8 atoms): 8 s on 16 vCPUs (Intel Xeon).", "melt, quench and vibrations of the glass with PET-MAD, 6 runs (95 atoms): 1,734 to 2,114 s each on 4 vCPUs (AMD EPYC).", "r²SCAN relaxation of the glass in the DFT code, 6 runs (95 atoms): 116 to 530 s each on 16 vCPUs (AMD EPYC, Intel Xeon).", "levels of the glass in the DFT code, once with HSE06 and twice with dielectric-dependent PBE0, 6 runs (95 atoms): 254 to 1,457 s each on 16 vCPUs (AMD EPYC, Intel Xeon).", "melt and quench of the insulator on the channel with PET-MAD, 10 runs (270 atoms): 1,200 to 3,669 s each on 16 vCPUs (AMD EPYC).", "r²SCAN relaxation of the stack in the DFT code, 10 runs (366 atoms): 205 to 463 s each on 16 vCPUs (AMD EPYC, Intel Xeon)."]}